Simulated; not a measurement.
{"formula": "PrPt2B2C", "space_group": "I4/mmm", "property": "electric field gradients and quadrupole couplings", "method": {"name": "r²SCAN", "program": "our DFT code", "known_error": "These runs use's own PAW data, which differ from the ground state's."}, "notes": ["The gradients are for atoms at rest. Vzz is the tensor's principal value of largest size. A coupling is the size of eQVzz/h, for the isotope's tabulated quadrupole moment Q (Stone, IAEA, INDC(NDS)-0833, 2021).", "Spin–orbit coupling is left out, which can move the gradients at and beside Pt. In our tests it moved some heavy elements' by next to nothing, and Bi's in Bi₂Se₃ by over half.", "We haven't compared a gradient at Pt with measurement, so the known error doesn't cover it.", "In our tests on five metals of lanthanides with 4f in the core, each relaxed in both codes, our DFT code's and VASP's gradients at atoms other than the lanthanide and Pt differed by up to a quarter, and small ones and their asymmetries by more.", "Any hyperfine field from the 4f moments of Pr is left out.", "The remaining notes are on the crystal's structure and ground state.", "Pr is calculated as trivalent, with its 4f electrons held in the core, so their moment and levels are left out. Its PAW file is pslibrary's, regenerated with an added f projector that was set by agreement with VASP.", "The ground state's values with spin–orbit coupling are our DFT code's without it, plus the changes that VASP finds in r²SCAN, since our DFT code can't add it with our PAW files that hold 4f electrons in the core."], "caution": "Some of these results are doubtful; see the notes after them.", "values": {"sites": {"Pr": {"Vzz_1e21_V_per_m2": null}, "Pt": {"Vzz_1e21_V_per_m2": 20.1, "asymmetry": 0.0, "Vzz_axis": "along c"}, "B": {"Vzz_1e21_V_per_m2": -1.69, "asymmetry": 0.0, "isotope": "11B", "quadrupole_coupling_size_MHz": 1.66, "highest_NQR_line_MHz": 0.829}, "C": {"Vzz_1e21_V_per_m2": -2.61, "asymmetry": 0.0}}}, "structure": {"cell": {"a": 3.857, "c": 10.762}, "sites": [["Pr", "2a", 0, 0, 0], ["Pt", "4d", 0, 0.5, 0.25], ["B", "4e", 0, 0, 0.3622], ["C", "2b", 0, 0, 0.5]], "relaxed_in": "r²SCAN", "starting_structure": "a calculated one from the Materials Project"}, "ground_state": {"method": "r²SCAN", "program": "our DFT code", "energy_above_hull_meV_per_atom": 13, "magnetic_order_without_4f_moments": "none"}, "notes_on_the_results": {"notes": ["In 10²¹ V/m², Vzz comes out as +3.67 (asymmetry 0.00) at Pr. That isn't given as a value, since the 4f electrons are frozen as a round shell, which leaves out their own gradient.", "By Löwdin's projections in our DFT code, Pt's d orbitals hold 8.81 electrons, and dxy + dx²−y² − (dxz + dyz)/2 − dz² is −0.13, with z along the axis of Vzz. These counts move charge from anions to cations, so they compare only between sites with like neighbours, and to about 0.03 electron. A positive imbalance makes Vzz more positive, but uneven p orbitals, which aren't counted, often outweigh it.", "The gradient at Pt is what is left of large parts that cancel.", "At B and C, a coarser mesh of k-points may change the gradient by up to a quarter, or by 0.04 × 10²¹ V/m² where it is small."]}, "run_times": {"this_property": ["Our DFT code, r²SCAN single point with electric field gradients (6 atoms, 5,400 k-points): 27 s on 4 vCPUs (Intel Xeon).", "Our DFT code, r²SCAN single point with electric field gradients on a coarser k-mesh as a check (6 atoms, 2,304 k-points): 30 s on 4 vCPUs (Intel Xeon).", "Our DFT code, r²SCAN single point (6 atoms, 1,125 k-points): 17 s on 4 vCPUs (AMD EPYC).", "Together these used 4.9 vCPU-minutes."]}}